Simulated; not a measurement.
{"formula": "Li3Ni2OsO6", "space_group": "C2/m", "property": "refractive index and optical absorption", "method": {"name": "r²SCAN+U by independent particles, moved to HSE06's gap, without excitons, local fields, phonons or spin–orbit coupling", "program": "dft", "known_error": "We have no test on magnets, and in our tests on 54 other crystals with direct gaps over 1.2 eV, it missed the refractive index measured below the gap by 3% on average."}, "notes": ["In a magnet one shift for all transitions is crude, and those within an ion's own shell, which colour many such crystals, are missing. If p, d or f levels of Os form a band edge, spin–orbit coupling mixes them, which can brighten a weak or forbidden transition, though not one that parity forbids, and can shrink the spread between polarisations.", "Spin–orbit coupling, which is left out, may change the gap and this spectrum.", "The onsets share the error of HSE06's gap. In our tests on 44 magnetic insulators of 3d metals, HSE06 missed the measured gap, mostly an edge of absorption, by 0.7 eV on average, and was usually too wide.", "The remaining notes are on the crystal's structure and ground state.", "With spin–orbit coupling a gap in r²SCAN+U is usually too narrow, so it needn't be nearer the real one than the gap without.", "The magnetic orders were compared without spin–orbit coupling, which is strong on Os, and can change which is lowest.", "r²SCAN+U can choose the wrong magnetic order, or give one to a crystal that really has none."], "caution": "Some of these results are doubtful; see the notes after them.", "values": {"refractive_index_at_long_wavelengths": 2.16, "electronic_permittivity": 4.66, "refractive_index_at_589_nm": 2.27, "refractive_index_at_589_nm_by_polarisation": {"perpendicular to the ab plane": 2.14, "along b": 2.31, "along a": 2.34}, "birefringence_at_long_wavelengths": 0.167, "birefringence_at_589_nm": 0.209, "abbe_number": null, "onset_of_direct_absorption_at_1_per_μm_eV": 2.71, "onset_above_band_gap_eV": 0.11, "onset_of_direct_absorption_at_10_per_μm_eV": 3.21, "direct_absorption_at_589_nm_per_μm": 0, "efficiency_of_an_ideal_solar_cell_0.5_μm_thick_by_direct_absorption_percent": 7.6}, "structure": {"cell": {"a": 5.156, "b": 8.912, "c": 5.083, "beta": 109.95}, "sites": [["Li", "2a", 0, 0, 0], ["Li", "4g", 0, 0.3294, 0], ["Ni", "4h", 0, 0.1666, 0.5], ["Os", "2d", 0, 0.5, 0.5], ["O", "4i", 0.2587, 0, 0.7288], ["O", "8j", 0.2369, 0.3409, 0.733]], "relaxed_in": "r²SCAN+U (U = 2.4 eV on Ni)", "starting_structure": "a calculated one from the Alexandria database"}, "ground_state": {"method": "r²SCAN+U", "program": "dft", "energy_above_hull_meV_per_atom": 1, "magnetic_order": "antiferromagnetic"}, "notes_on_the_results": {"notes": ["Every transition is moved up by 1.24 eV, which makes the least direct gap 2.61 eV, as in HSE06. That is also its band gap, to within 0.02 eV.", "The transition across r²SCAN+U's least direct gap is weak: its Kane energy 2|p|²/m is 0.01 eV, as a mean over polarisations. No transition at that point up to 3.0 eV higher has a mean Kane energy of 1 eV.", "Some polarisation reaches 1 per μm at 2.64 eV, and at 3.18 eV all of them do, a spread of 0.55 eV. The first polarisation lies perpendicular to the bc plane and the last along b, 90° apart. In between, the strongest absorption falls back to 2.0 per μm, at 3.00 eV.", "Up to 10 eV, the mean ε₂, smoothed by 0.1 eV, has peaks of 3.4 at 3.5 eV, 3.6 at 5.0 eV, 2.2 at 6.7 eV and 7.8 at 8.6 eV.", "The mean index rises by 0.1196 from 656 to 486 nm, for an Abbe number of 10.6, which doesn't count, since the crystal absorbs at or near those wavelengths.", "Sunlight (AM1.5G) offers 5.1 mA/cm² above the band gap of 2.60 eV, of which a film 500 nm thick on a mirror, with no reflection at its front, absorbs 3.6. With only the radiative loss of a perfect absorber with that gap, a film's efficiency would be 7.6%.", "HSE06 can hold up moments and open a false gap in a compound of a 4d or 5d metal that is really a metal, as many ruthenates and molybdates are.", "The remaining notes are on the crystal's structure and ground state.", "The crystal has moments on Os, which has no U, and in our tests on such compounds the gap in r²SCAN+U was typically a third of HSE06's."]}, "run_times": {"this_property": ["HSE06 single point with band energies (24 atoms, 32 k-points, bands at 3 k-points, spin-polarised): 2.0 min on 16 vCPUs (Intel Xeon).", "r²SCAN+U single point with independent-particle optics (24 atoms, 225 k-points, 183 bands, k·p interpolation between the k-points, spin-polarised): 2.8 min on 16 vCPUs (Intel Xeon).", "r²SCAN+U single point with independent-particle optics (24 atoms, 225 k-points, 1 k-point for the optics, 59 empty bands, spin-polarised): 63 s on 16 vCPUs (Intel Xeon).", "Together these used 94 vCPU-minutes."]}}